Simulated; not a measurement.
{"fragment": "cyclo[CH2CH2CH2CHCH]", "formula": "C5H8", "face": "RuAl(110)", "about": "Part of a network of reactions for the thermal atomic layer deposition of RuAl on itself. The slab was cut from the crystal at rev-vdW-DF2's lattice (a = 2.993 Å), and is 6.3 Å thick, with its lowest 50% of atoms held and Al and Ru outermost. In rev-vdW-DF2 its surface energy is 42% above that of the lowest face that was tried, (100), at chemical potentials midway between those of the film's equilibria with its two neighbouring solids. In rev-vdW-DF2's tests of this slab with Cl, CO and an adatom, a finer k-mesh than the energies' moved an energy of adsorption by up to 0.007 eV (0.4%), a wider cell (where the site was the same) by 0.01 eV (0.6%), and more held layers by 0.05 eV (2.7%), where the percentages are of those energies' mean size. The clean slab has no moment in rev-vdW-DF2, but r²SCAN+rVV10 has a magnetic state that is 1 meV an atom lower, which isn't used.", "method": "Plane-wave PAW DFT. rev-vdW-DF2 made the structures and vibrations, from starts that learned potentials proposed, and r²SCAN+rVV10, optB88-vdW and RPBE are single points on those structures. optB88-vdW is close kin to rev-vdW-DF2, so their agreement shows little, and RPBE has no dispersion, so it binds large fragments too weakly. A star marks what is adsorbed. Each fragment is alone in its cell on a clean face, where a film that grows is crowded and rough. Energies are electronic, with no zero-point energy unless they say so. The slab is Al32Ru32, with its lowest 32 atoms held, in a cell of 1.01 nm² by 25 Å, with a dipole correction. Its k-mesh is 2×2 shifted for structures and 3×3 for energies, which are extrapolated from a Gaussian smearing of 0.2 eV. Each energy had a search for lower electronic states. rev-vdW-DF2's also tested for a magnet, and the other methods have spin only where it found one. Free molecules and solids were relaxed in rev-vdW-DF2 too, in cells and meshes of their own, and each method has one cutoff for them and the slab. Atoms count as bonded within 1.22 times the sum of their covalent radii plus 0.1 Å, and hollows of different stacking aren't told apart. Wavenumbers are with the slab held still, so by the reduced mass the stretch of a bond to one of its atoms is too low, by up to about half where that atom is much the lighter.", "search": "The learned potential PET-MAD relaxed 112 starts, which were made by docking it at random sites. It then tried 96 changes to the lowest. Another learned potential relaxed 144 more starts. DFT relaxed 5 of the proposed structures.", "known_errors": ["Against 9 binding energies of H, O and small molecules on Ru, Rh and Ir, derived from measurements, the mean absolute error was 0.33 eV (29% of the mean size) in rev-vdW-DF2, 0.49 (43%) in r²SCAN+rVV10, 0.33 (29%) in optB88-vdW and 0.29 (25%) in RPBE. In rev-vdW-DF2, all of them were too strong. RPBE's error is mostly that of NH₃ and two alkanes, which it binds too weakly or not at all. In rev-vdW-DF2, 7 differences between them of over 0.2 eV (0.61 on average) were 25% off, and 100% had the right sign. So rev-vdW-DF2 missed our pass mark (0.2 eV and 25%, with differences under 50% off and 85% right in sign). Trends between faces are barely tested. No measured case had a halogen, a precursor or a large ligand, or was on Mo or a compound.", "A random 75 early fragments were searched again, about three times as hard and from another seed. In rev-vdW-DF2 that found a state over 0.1 eV lower (3% of a mean formation energy) in 6 of them, by at most 0.8 eV. The larger ones among them had had about 50 to 65 starts on PET-MAD, where later ones have 112."], "first_starts_that_became_something_else_on_PET-MAD": {"cyclo[CCH2CH2CH2CH]* + H*": 6}, "adsorption_energy_eV": {"reaction": "cyclo[CH2CH2CH2CHCH](g) → cyclo[CH2CH2CH2CHCH]*", "rev-vdW-DF2": -1.41, "r²SCAN+rVV10": -1.57, "optB88-vdW": -1.33, "RPBE": -0.28, "range": "1.29 eV, 112% of their mean size (0.24 eV without RPBE)", "signs": "agree"}, "formation_energy_eV": {"reaction": "5 CH4(g) → cyclo[CH2CH2CH2CHCH]* + 6 H2(g)", "rev-vdW-DF2": 3.4, "r²SCAN+rVV10": 3.85, "optB88-vdW": 3.48, "RPBE": 5.09, "range": "1.69 eV, 43% of their mean size (0.45 eV without RPBE)", "signs": "agree"}, "desorption": {"about": "Whole, by detailed balance with an ideal gas, assuming that every collision sticks with no barrier, on 15 sites a nm². It may react sooner. The adsorbate's atoms vibrate harmonically on a rigid slab, with imaginary modes and those under 50 cm⁻¹ raised to that, which understates the entropy of what is loosely bound.", "°C": [200, 300, 400], "rev-vdW-DF2_zero_point_change_on_adsorbing_eV": -0.02, "free_energy_of_adsorption_at_10_Pa_eV": {"rev-vdW-DF2": [-0.12, 0.15, 0.42], "r²SCAN+rVV10": [-0.28, -0.01, 0.26], "optB88-vdW": [-0.03, 0.24, 0.51]}, "log10_rate_constant_per_s": {"rev-vdW-DF2": [2.7, 5.3, 7.1], "r²SCAN+rVV10": [1.0, 3.9, 5.8], "optB88-vdW": [3.7, 6.1, 7.7], "range": [2.7, 2.2, 1.9]}, "unbound_at_this_structure_or_too_weakly_bound_for_a_rate_in": ["RPBE"]}, "in_rev-vdW-DF2": {"bonded": "C to 1 Ru; C to 2 Ru; H to 1 Ru", "bonds_to_the_slab_Å": {"C1–Ru(s)": [2.2], "C3–Ru(s)": [2.25, 2.4], "H4–Ru(s)": [1.93]}, "own_bonds_Å": {"C1–C3": 1.45, "C3–H4": 1.16, "C3–C5": 1.54, "C5–C8": 1.53, "C1–C11": 1.52, "C8–C11": 1.54}, "bader_charge_e": -0.36, "bader_charges_e": {"C1": -0.13, "C3": -0.27, "C5": 0.03, "C8": 0.04, "C11": 0.05}, "work_function_eV": {"clean": 4.91, "with_it": 4.32}, "d_band_centre_of_the_bonded_atoms_when_clean_eV": -0.83, "largest_move_of_a_slab_atom_Å": 0.21, "wavenumbers_cm-1": "46 70 105 168 207 241 334 448 575 671 805 828 836 867 901 906 971 1013 1050 1095 1132 1166 1194 1229 1247 1269 1287 1333 1419 1424 1435 2283 2868 2897 2910 2920 2972 2999 3012", "poses_and_their_eV_above_it_on_the_structures_mesh": [["C to 1 Ru; C to 2 Ru; H to 1 Ru", 0.0], ["C to 1 Ru (×2)", 0.03], ["C to 1 Ru (×2)", 0.06], ["C to 1 Al and 1 Ru (×2); C to 1 Ru (×2); H to 1 Ru (×2)", 0.24]], "structure_Å": "C1 0.00 0.00 2.28; H2 -0.97 0.48 2.42; C3 0.06 -1.40 1.92; H4 -0.96 -1.95 1.93; C5 1.10 -2.07 2.85; H6 1.68 -2.90 2.40; H7 0.54 -2.52 3.69; C8 1.98 -0.92 3.34; H9 2.44 -1.12 4.32; H10 2.81 -0.76 2.62; C11 1.05 0.30 3.35; H12 1.58 1.25 3.19; H13 0.53 0.38 4.32; Ru(s) 0.59 -0.09 0.17; Ru(s) -1.07 -2.42 0.06"}, "run_times": ["a search for a fragment's poses with the learned potential PET-MAD (77 atoms): 363 s on 16 vCPUs (AMD EPYC).", "relaxations with a learned potential, and not DFT (77 atoms): 6 s on one shared H100.", "rev-vdW-DF2 relaxation of a slab, 6 runs (64 to 77 atoms): 22 to 194 s each on 16 vCPUs (AMD EPYC, Intel Xeon).", "rev-vdW-DF2 single point on a slab, with a search for lower electronic states, 4 runs (64 to 77 atoms): 15 to 615 s each on 16 vCPUs (AMD EPYC, Intel Xeon).", "r²SCAN+rVV10 single point on a slab, with a search for lower electronic states, 2 runs (64 to 77 atoms): 172 to 202 s each on 16 vCPUs (Intel Xeon).", "optB88-vdW single point on a slab, with a search for lower electronic states, 2 runs (64 to 77 atoms): 29 to 50 s each on 16 vCPUs (AMD EPYC).", "RPBE single point on a slab, with a search for lower electronic states, 2 runs (64 to 77 atoms): 24 to 44 s each on 16 vCPUs (AMD EPYC, Intel Xeon).", "rev-vdW-DF2 force constants of an adsorbate by finite differences in the DFT code, 3 runs (77 atoms): 424 to 668 s each on 16 vCPUs (AMD EPYC, Intel Xeon)."]}